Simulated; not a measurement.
{"material": "monolayer WSe₂ on Mo(110)", "family": "contacts to monolayer semiconductors", "design": {"channel": "WSe2", "contact": "Mo", "face": null}, "system": "monolayer WSe₂ on Mo(110)", "channel": "WSe₂", "contact": "Mo", "contact_structure": "bcc", "contact_face": "(110)", "method": "One unstrained sheet on a slab of the contact, relaxed in r²SCAN+rVV10 by our DFT code, with 0.1 eV of Gaussian smearing, from a structure that the learned potential PET-MAD had chosen and relaxed. The free sheet's HSE06 band edges, with spin–orbit shifts from r²SCAN in VASP, are placed by the electrostatic potential at the sheet's innermost atoms. The values are the cells' weighted mean.", "check_against_measurements": {"summary": "Against published spectra of 18 monolayers on clean conductors (such as those of Bruix et al.), hole barriers were 0.20 eV off (root mean square, and 0.64 at worst), and the change from one channel to another 0.13 eV off, while three monolayer transistors' electron barriers (Xing et al. and Liu et al.) were 0.16 to 0.63 eV under the calculated ones. The change from one contact to another is much less sure: in those spectra it was 0.23 eV off, no better than predicting no change (0.20), and in devices, mostly of thicker flakes that were calculated as one sheet, it was 0.34 eV off against 0.42, a gain that rests on one laboratory's series, with only 5 of 14 large calculated changes measured at half their size or more. One more measured contact gave no result, as its relaxation didn't settle. A later comparison, with one spectrum each of MoSSe, WSSe, PtTe₂, phosphorene, arsenene and PbI₂ (such as that of Sakano et al.), was worse: their hole barriers were 0.38 eV off (0.73 for phosphorene), and a change of channel 0.41 eV, against 0.73 for predicting none. Beyond those, only the dichalcogenides of Mo and W, PtSe₂, InSe and GaSe were compared. The other properties, the metallic compounds and most of the other contacts weren't.", "properties": {"electron barrier": {"bar": "missed, with an error of 0.23 eV in a change of contact in spectra, against 0.20 for predicting no change, though it met the bar in devices and, over all the spectra, for a change of channel", "least_change_taken_as_resolved": "0.45 eV"}, "hole barrier": {"bar": "missed, with an error of 0.23 eV in a change of contact in spectra, against 0.20 for predicting no change, though it met the bar in devices and, over all the spectra, for a change of channel", "least_change_taken_as_resolved": "0.45 eV"}}, "failed": {"a barrier's change between two contacts, against spectra": "an error in a change of 0.23 eV, against a bar of 0.40 and 0.20 for predicting no change, though it beat that against devices"}}, "limits": "This is an ideal, clean and static contact to an undoped sheet, unlike a metal that is evaporated straight onto one. The free sheet's edges are moved rigidly, which leaves out the contact's screening of the gap and the mixing of their states. Barriers read from transistors can be far lower. Only Fe, Co and Ni have spin, and no charge density wave is looked for. The sheet can shift one thin slab's work function by up to about 0.3 eV.", "caution": "Some of these results are doubtful; see the notes after them.", "definitions": "The electron barrier is the sheet's conduction edge less the Fermi level, and the hole barrier the Fermi level less its valence edge. The spacing is between the two facing planes of atoms. The work of separation parts the two without letting either relax.", "free_sheet": {"lattice_A": [3.299, 3.299], "ionisation_energy_eV": 5.229, "electron_affinity_eV": 3.48}, "values": {"electron_barrier_eV": 0.736, "hole_barrier_eV": 1.014, "work_function_of_slab_underside_eV": 4.77, "vacuum_level_change_on_adding_sheet_eV": -0.584, "rigid_work_of_separation_J_per_m2": 1.277, "spacing_between_outer_planes_A": 2.534}, "cells": [{"contact_thickness": "4 planes", "contact_strains": [0.0227, -0.041], "area_A2": 75.39, "weight": 0.5, "values": {"electron_barrier_eV": 0.74, "hole_barrier_eV": 1.01, "work_function_of_slab_underside_eV": 4.782, "vacuum_level_change_on_adding_sheet_eV": -0.592, "rigid_work_of_separation_J_per_m2": 1.271, "spacing_between_outer_planes_A": 2.533}, "largest_force_eV_per_A": 0.014, "structure_from_learned_potential": {"cell_A": [[6.598, 0.0, 0.0], [0.0, 11.427, 0.0], [0.0, 0.0, 26.567]], "symbols": ["W", "Se", "Se", "W", "Se", "Se", "W", "Se", "Se", "W", "Se", "Se", "W", "Se", "Se", "W", "Se", "Se", "W", "Se", "Se", "W", "Se", "Se", "Mo", "Mo", "Mo", "Mo", "Mo", "Mo", "Mo", "Mo", "Mo", "Mo", "Mo", "Mo", "Mo", "Mo", "Mo", "Mo", "Mo", "Mo", "Mo", "Mo", "Mo", "Mo", "Mo", "Mo", "Mo", "Mo", "Mo", "Mo", "Mo", "Mo", "Mo", "Mo", "Mo", "Mo", "Mo", "Mo", "Mo", "Mo", "Mo", "Mo", "Mo", "Mo", "Mo", "Mo"], "positions_A": [[6.166, 6.031, 17.885], [6.179, 7.925, 19.561], [6.152, 7.94, 16.223], [9.503, 6.015, 17.878], [9.462, 7.905, 19.567], [9.511, 7.899, 16.194], [7.824, 8.865, 17.872], [7.787, 10.78, 19.523], [7.804, 10.742, 16.126], [6.156, 11.726, 17.825], [6.158, 13.632, 19.487], [6.122, 13.632, 16.106], [11.1, 8.864, 17.906], [11.098, 10.807, 19.525], [11.074, 10.73, 16.204], [9.42, 11.71, 17.847], [9.432, 13.642, 19.477], [9.439, 13.604, 16.136], [7.784, 14.598, 17.808], [7.827, 16.472, 19.514], [7.835, 16.572, 16.174], [11.116, 14.587, 17.828], [11.132, 16.458, 19.54], [11.148, 16.5, 16.17], [0.039, -0.036, 13.61], [2.441, 1.113, 13.625], [0.588, 3.075, 13.603], [4.816, 2.075, 13.619], [2.966, 4.162, 13.57], [1.155, 6.139, 13.648], [5.34, 5.167, 13.648], [3.568, 7.33, 13.651], [1.819, 9.388, 13.611], [5.996, 8.255, 13.672], [4.236, 10.428, 13.664], [6.298, 9.869, 11.438], [2.099, 10.908, 11.438], [0.3, 1.558, 11.438], [4.498, 0.519, 11.438], [2.699, 2.597, 11.438], [0.9, 4.675, 11.438], [5.098, 3.636, 11.438], [3.299, 5.714, 11.438], [1.499, 7.791, 11.438], [5.698, 6.752, 11.438], [3.898, 8.83, 11.438], [5.998, 8.311, 9.169], [1.799, 9.35, 9.169], [0.0, 0.0, 9.169], [4.198, 10.388, 9.169], [2.399, 1.039, 9.169], [0.6, 3.116, 9.169], [4.798, 2.078, 9.169], [2.999, 4.155, 9.169], [1.2, 6.233, 9.169], [5.398, 5.194, 9.169], [3.599, 7.272, 9.169], [5.698, 6.752, 7.0], [1.499, 7.791, 7.0], [6.298, 9.869, 7.0], [3.898, 8.83, 7.0], [2.099, 10.908, 7.0], [0.3, 1.558, 7.0], [4.498, 0.519, 7.0], [2.699, 2.597, 7.0], [0.9, 4.675, 7.0], [5.098, 3.636, 7.0], [3.299, 5.714, 7.0]]}, "structure_after_dft": {"cell_A": [[6.598, 0.0, 0.0], [0.0, 11.427, 0.0], [0.0, 0.0, 26.567]], "symbols": ["W", "Se", "Se", "W", "Se", "Se", "W", "Se", "Se", "W", "Se", "Se", "W", "Se", "Se", "W", "Se", "Se", "W", "Se", "Se", "W", "Se", "Se", "Mo", "Mo", "Mo", "Mo", "Mo", "Mo", "Mo", "Mo", "Mo", "Mo", "Mo", "Mo", "Mo", "Mo", "Mo", "Mo", "Mo", "Mo", "Mo", "Mo", "Mo", "Mo", "Mo", "Mo", "Mo", "Mo", "Mo", "Mo", "Mo", "Mo", "Mo", "Mo", "Mo", "Mo", "Mo", "Mo", "Mo", "Mo", "Mo", "Mo", "Mo", "Mo", "Mo", "Mo"], "positions_A": [[6.169, 6.022, 17.906], [6.171, 7.914, 19.575], [6.147, 7.918, 16.227], [9.47, 5.992, 17.892], [9.447, 7.89, 19.565], [9.503, 7.88, 16.199], [7.805, 8.846, 17.883], [7.776, 10.771, 19.516], [7.798, 10.726, 16.126], [6.137, 11.7, 17.825], [6.142, 13.623, 19.462], [6.092, 13.621, 16.109], [11.098, 8.849, 17.923], [11.084, 10.799, 19.524], [11.061, 10.705, 16.2], [9.414, 11.708, 17.849], [9.415, 13.63, 19.484], [9.425, 13.589, 16.104], [7.787, 14.593, 17.801], [7.814, 16.447, 19.528], [7.822, 16.564, 16.144], [11.074, 14.572, 17.83], [11.115, 16.445, 19.536], [11.134, 16.5, 16.176], [0.06, -0.023, 13.617], [2.417, 1.137, 13.63], [0.593, 3.108, 13.607], [4.834, 2.08, 13.628], [2.969, 4.168, 13.57], [1.173, 6.153, 13.651], [5.354, 5.179, 13.648], [3.548, 7.334, 13.648], [1.817, 9.392, 13.626], [6.028, 8.252, 13.638], [4.226, 10.428, 13.634], [6.298, 9.869, 11.434], [2.099, 10.908, 11.434], [0.3, 1.558, 11.434], [4.498, 0.519, 11.434], [2.699, 2.597, 11.434], [0.9, 4.675, 11.434], [5.098, 3.636, 11.434], [3.299, 5.714, 11.434], [1.499, 7.791, 11.434], [5.698, 6.752, 11.434], [3.898, 8.83, 11.434], [5.998, 8.311, 9.178], [1.799, 9.35, 9.178], [0.0, 0.0, 9.178], [4.198, 10.388, 9.178], [2.399, 1.039, 9.178], [0.6, 3.116, 9.178], [4.798, 2.078, 9.178], [2.999, 4.155, 9.178], [1.2, 6.233, 9.178], [5.398, 5.194, 9.178], [3.599, 7.272, 9.178], [5.698, 6.752, 7.008], [1.499, 7.791, 7.008], [6.298, 9.869, 7.008], [3.898, 8.83, 7.008], [2.099, 10.908, 7.008], [0.3, 1.558, 7.008], [4.498, 0.519, 7.008], [2.699, 2.597, 7.008], [0.9, 4.675, 7.008], [5.098, 3.636, 7.008], [3.299, 5.714, 7.008]]}}, {"contact_thickness": "5 planes", "contact_strains": [0.0227, -0.041], "area_A2": 75.39, "weight": 0.5, "values": {"electron_barrier_eV": 0.732, "hole_barrier_eV": 1.018, "work_function_of_slab_underside_eV": 4.758, "vacuum_level_change_on_adding_sheet_eV": -0.576, "rigid_work_of_separation_J_per_m2": 1.283, "spacing_between_outer_planes_A": 2.534}, "largest_force_eV_per_A": 0.038, "structure_from_learned_potential": {"cell_A": [[6.598, 0.0, 0.0], [0.0, 11.427, 0.0], [0.0, 0.0, 28.824]], "symbols": ["W", "Se", "Se", "W", "Se", "Se", "W", "Se", "Se", "W", "Se", "Se", "W", "Se", "Se", "W", "Se", "Se", "W", "Se", "Se", "W", "Se", "Se", "Mo", "Mo", "Mo", "Mo", "Mo", "Mo", "Mo", "Mo", "Mo", "Mo", "Mo", "Mo", "Mo", "Mo", "Mo", "Mo", "Mo", "Mo", "Mo", "Mo", "Mo", "Mo", "Mo", "Mo", "Mo", "Mo", "Mo", "Mo", "Mo", "Mo", "Mo", "Mo", "Mo", "Mo", "Mo", "Mo", "Mo", "Mo", "Mo", "Mo", "Mo", "Mo", "Mo", "Mo", "Mo", "Mo", "Mo", "Mo", "Mo", "Mo", "Mo", "Mo", "Mo", "Mo", "Mo"], "positions_A": [[0.61, 0.046, 20.065], [0.651, 1.92, 21.772], [0.66, 2.019, 18.431], [3.94, 0.036, 20.085], [3.957, 1.907, 21.798], [3.973, 1.949, 18.428], [2.327, 2.89, 20.136], [2.284, 4.78, 21.824], [2.333, 4.773, 18.452], [0.646, 5.74, 20.129], [0.61, 7.654, 21.78], [0.629, 7.617, 18.382], [5.588, 2.906, 20.142], [5.599, 4.8, 21.819], [5.571, 4.815, 18.479], [3.923, 5.74, 20.163], [3.922, 7.682, 21.782], [3.896, 7.606, 18.461], [2.244, 8.585, 20.104], [2.257, 10.517, 21.735], [2.264, 10.478, 18.393], [5.578, 8.601, 20.081], [5.58, 10.507, 21.744], [5.546, 10.509, 18.363], [-0.013, -0.043, 15.86], [2.365, 1.046, 15.827], [0.555, 3.022, 15.904], [4.74, 2.048, 15.908], [2.97, 4.215, 15.908], [1.221, 6.275, 15.868], [5.399, 5.136, 15.928], [3.638, 7.311, 15.921], [1.842, 9.424, 15.884], [6.038, 8.275, 15.867], [4.216, 10.385, 15.876], [6.298, 9.869, 13.694], [2.099, 10.908, 13.694], [0.3, 1.558, 13.694], [4.498, 0.519, 13.694], [2.699, 2.597, 13.694], [0.9, 4.675, 13.694], [5.098, 3.636, 13.694], [3.299, 5.714, 13.694], [1.499, 7.791, 13.694], [5.698, 6.752, 13.694], [3.898, 8.83, 13.694], [5.998, 8.311, 11.425], [1.799, 9.35, 11.425], [0.0, 0.0, 11.425], [4.198, 10.388, 11.425], [2.399, 1.039, 11.425], [0.6, 3.116, 11.425], [4.798, 2.078, 11.425], [2.999, 4.155, 11.425], [1.2, 6.233, 11.425], [5.398, 5.194, 11.425], [3.599, 7.272, 11.425], [5.698, 6.752, 9.17], [1.499, 7.791, 9.17], [6.298, 9.869, 9.17], [3.898, 8.83, 9.17], [2.099, 10.908, 9.17], [0.3, 1.558, 9.17], [4.498, 0.519, 9.17], [2.699, 2.597, 9.17], [0.9, 4.675, 9.17], [5.098, 3.636, 9.17], [3.299, 5.714, 9.17], [5.398, 5.194, 7.0], [1.2, 6.233, 7.0], [5.998, 8.311, 7.0], [3.599, 7.272, 7.0], [1.799, 9.35, 7.0], [0.0, 0.0, 7.0], [4.198, 10.388, 7.0], [2.399, 1.039, 7.0], [0.6, 3.116, 7.0], [4.798, 2.078, 7.0], [2.999, 4.155, 7.0]]}, "structure_after_dft": {"cell_A": [[6.598, 0.0, 0.0], [0.0, 11.427, 0.0], [0.0, 0.0, 28.824]], "symbols": ["W", "Se", "Se", "W", "Se", "Se", "W", "Se", "Se", "W", "Se", "Se", "W", "Se", "Se", "W", "Se", "Se", "W", "Se", "Se", "W", "Se", "Se", "Mo", "Mo", "Mo", "Mo", "Mo", "Mo", "Mo", "Mo", "Mo", "Mo", "Mo", "Mo", "Mo", "Mo", "Mo", "Mo", "Mo", "Mo", "Mo", "Mo", "Mo", "Mo", "Mo", "Mo", "Mo", "Mo", "Mo", "Mo", "Mo", "Mo", "Mo", "Mo", "Mo", "Mo", "Mo", "Mo", "Mo", "Mo", "Mo", "Mo", "Mo", "Mo", "Mo", "Mo", "Mo", "Mo", "Mo", "Mo", "Mo", "Mo", "Mo", "Mo", "Mo", "Mo", "Mo"], "positions_A": [[0.607, 0.046, 20.05], [0.636, 1.901, 21.776], [0.644, 2.018, 18.396], [3.905, 0.024, 20.08], [3.941, 1.897, 21.785], [3.957, 1.952, 18.423], [2.296, 2.872, 20.143], [2.271, 4.77, 21.816], [2.326, 4.756, 18.444], [0.634, 5.726, 20.129], [0.6, 7.651, 21.764], [0.621, 7.607, 18.372], [5.588, 2.902, 20.153], [5.592, 4.795, 21.819], [5.568, 4.8, 18.475], [3.917, 5.728, 20.17], [3.909, 7.68, 21.768], [3.884, 7.584, 18.449], [2.236, 8.586, 20.098], [2.239, 10.511, 21.729], [2.248, 10.468, 18.357], [5.562, 8.585, 20.071], [5.566, 10.502, 21.713], [5.515, 10.504, 18.352], [-0.0, -0.015, 15.858], [2.373, 1.051, 15.818], [0.578, 3.034, 15.904], [4.761, 2.063, 15.893], [2.952, 4.222, 15.898], [1.212, 6.273, 15.873], [5.425, 5.135, 15.883], [3.62, 7.312, 15.879], [1.815, 9.438, 15.878], [6.052, 8.286, 15.869], [4.233, 10.391, 15.869], [6.298, 9.869, 13.689], [2.099, 10.908, 13.689], [0.3, 1.558, 13.689], [4.498, 0.519, 13.689], [2.699, 2.597, 13.689], [0.9, 4.675, 13.689], [5.098, 3.636, 13.689], [3.299, 5.714, 13.689], [1.499, 7.791, 13.689], [5.698, 6.752, 13.689], [3.898, 8.83, 13.689], [5.998, 8.311, 11.439], [1.799, 9.35, 11.439], [0.0, 0.0, 11.439], [4.198, 10.388, 11.439], [2.399, 1.039, 11.439], [0.6, 3.116, 11.439], [4.798, 2.078, 11.439], [2.999, 4.155, 11.439], [1.2, 6.233, 11.439], [5.398, 5.194, 11.439], [3.599, 7.272, 11.439], [5.698, 6.752, 9.181], [1.499, 7.791, 9.181], [6.298, 9.869, 9.181], [3.898, 8.83, 9.181], [2.099, 10.908, 9.181], [0.3, 1.558, 9.181], [4.498, 0.519, 9.181], [2.699, 2.597, 9.181], [0.9, 4.675, 9.181], [5.098, 3.636, 9.181], [3.299, 5.714, 9.181], [5.398, 5.194, 7.024], [1.2, 6.233, 7.024], [5.998, 8.311, 7.024], [3.599, 7.272, 7.024], [1.799, 9.35, 7.024], [0.0, 0.0, 7.024], [4.198, 10.388, 7.024], [2.399, 1.039, 7.024], [0.6, 3.116, 7.024], [4.798, 2.078, 7.024], [2.999, 4.155, 7.024]]}}], "notes_on_the_results": {"notes": ["the sheet is chemically bound, by over 1 J/m², so mixed states may lie in its gap, and the barriers only say where the free sheet's edges would lie"]}, "run_times": ["starting structure from the learned potential PET-MAD, 2 runs (68 to 79 atoms): 37 to 39 s each on 16 vCPUs (AMD EPYC).", "r²SCAN+rVV10 relaxation in our DFT code, 2 runs (68 to 79 atoms): 296 to 607 s each on 16 vCPUs (AMD EPYC, Intel Xeon).", "r²SCAN+rVV10 single point in our DFT code, 2 runs (68 to 79 atoms): 170 to 223 s each on 60 vCPUs (AMD EPYC).", "r²SCAN+rVV10 single points on the whole and its two parts in our DFT code, 2 runs (68 to 79 atoms): 237 to 345 s each on 16 vCPUs (AMD EPYC, Intel Xeon)."]}